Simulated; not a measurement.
{"formula": "BiSc2WO8", "space_group": "Cmmm", "property": "electric field gradients and quadrupole couplings", "method": {"name": "r²SCAN", "program": "dft", "known_error": "In our tests on 74 crystals, 83 quadrupole couplings of various elements lay typically 10% from the measured ones, and within 25% four times in five, though small ones can be far off."}, "notes": ["The gradients are for atoms at rest. Vzz is the tensor's principal value of largest size. A coupling is the size of eQVzz/h, for the isotope's tabulated quadrupole moment Q (Stone, IAEA, INDC(NDS)-0833, 2021, and for Bi arXiv:2503.19488). A site's number counts its element's sites in the structure's order. The gradients are calculated with harder PAW data than usual, which can change the gradients at elements other than Bi by about a tenth.", "Spin–orbit coupling is left out, which can move the gradients at and beside Bi and W. In our tests it moved some heavy elements' by next to nothing, and Bi's in Bi₂Se₃ by over half."], "caution": "Some of these results are doubtful; see the notes after them.", "values": {"sites": {"Bi": {"Vzz_1e21_V_per_m2": -40.6, "asymmetry": 0.46, "Vzz_axis": "along a (towards a neighbouring O)", "isotope": "209Bi", "quadrupole_coupling_size_MHz": 415, "highest_NQR_line_MHz": 67.9}, "Sc": {"Vzz_1e21_V_per_m2": -3.04, "asymmetry": 0.34, "isotope": "45Sc", "quadrupole_coupling_size_MHz": 16.2, "highest_NQR_line_MHz": 3.42}, "W": {"Vzz_1e21_V_per_m2": 8.59, "asymmetry": 0.18}, "O1": {"Vzz_1e21_V_per_m2": 9.63, "asymmetry": 0.08, "isotope": "17O", "quadrupole_coupling_size_MHz": 5.96, "highest_NQR_line_MHz": 1.79}, "O2": {"Vzz_1e21_V_per_m2": -2.2, "asymmetry": 1.0, "isotope": "17O", "quadrupole_coupling_size_MHz": 1.36, "highest_NQR_line_MHz": 0.361}, "O3": {"Vzz_1e21_V_per_m2": 5.73, "asymmetry": 0.8, "isotope": "17O", "quadrupole_coupling_size_MHz": 3.55, "highest_NQR_line_MHz": 0.969}}}, "structure": {"cell": {"a": 6.708, "b": 6.864, "c": 6.525}, "sites": [["Bi", "2a", 0, 0, 0], ["Sc", "4l", 0, 0.5, 0.2574], ["W", "2d", 0, 0, 0.5], ["O", "4g", 0.3178, 0, 0], ["O", "4h", 0.2869, 0, 0.5], ["O", "8n", 0, 0.1912, 0.2835]], "relaxed_in": "r²SCAN", "starting_structure": "a calculated one from the Alexandria database"}, "ground_state": {"method": "r²SCAN", "program": "dft", "energy_above_hull_meV_per_atom": 81, "magnetic_order": "none"}, "notes_on_the_results": {"notes": ["By Löwdin's projections, Bi's p orbital along the axis of Vzz holds 0.55 electrons, and the two across it 0.51 each on average. These counts move charge from anions to cations, so they compare only between sites with like neighbours, and to about 0.03 electron. In our tests an imbalance of under 0.2 electron followed the gradient poorly.", "At Sc, W, O1, O2 and O3, a coarser mesh of k-points may change the gradient by up to a quarter, or by 0.04 × 10²¹ V/m² where it is small.", "Where the asymmetry is near 1, Vzz's sign and axis say little.", "The remaining notes are on the crystal's structure and ground state.", "The ground state's Fermi level lies about 1.0 eV below a gap of about 0.9 eV, with 1 hole between them for every 12 atoms."]}, "run_times": {"this_property": ["r²SCAN single point with electric field gradients, 2 runs (12 atoms, 800 eV cutoff): 18 s (640 k-points) and 33 s (1,210 k-points) on 16 vCPUs (AMD EPYC).", "r²SCAN single point (12 atoms, 640 k-points): 13 s on 16 vCPUs (AMD EPYC).", "Together these used 17 vCPU-minutes."]}}